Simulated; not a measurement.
{"formula": "CuRuO4", "space_group": "P2_1/c", "property": "band gap", "method": {"name": "HSE06, without phonons or spin–orbit coupling", "program": "dft", "known_error": "In our tests on 44 magnetic insulators of 3d metals, HSE06 missed the measured gap, mostly an edge of absorption, by 0.7 eV on average, and was usually too wide."}, "notes": ["An atomic sphere holds only a third to three quarters of a 4d or 5d ion's spin.", "Coordinates of k are in the reciprocal axes of the conventional cell.", "The remaining notes are on the crystal's structure and ground state.", "r²SCAN binds monovalent Cu in oxides too weakly against divalent Cu and the metal, by about 0.1 eV for each Cu atom in our test against measurement. So it makes Cu₂O unstable against CuO and Cu, though the real one is stable.", "Without a U, r²SCAN can turn an insulating oxide or halide with moments into a metal.", "r²SCAN can give a metal moments that are too large, or that the real one lacks, and can choose the wrong order."], "caution": "Some of these results are doubtful; see the notes after them.", "structure": {"cell": {"a": 5.359, "b": 4.486, "c": 5.472, "beta": 112.73}, "sites": [["Cu", "2a", 0, 0, 0], ["Ru", "2d", 0.5, 0, 0.5], ["O", "4e", 0.1629, 0.194, 0.3581], ["O", "4e", 0.3492, 0.7085, 0.6607]], "relaxed_in": "r²SCAN", "starting_structure": "a calculated one from the Alexandria database"}, "values": {"band_gap_eV": 0.65, "gap_type": "indirect", "valence_top_at": "zone-boundary point k = (0.5, 0.5, 0)", "conduction_bottom_at": "zone-boundary point k = (0.5, 0.5, −0.5)", "least_direct_gap_eV": 0.73, "least_direct_gap_at": "zone-boundary point k = (0.5, 0, −0.5)", "sizes_of_the_largest_moments_within_atomic_spheres_μB": {"Ru": 1.44, "Cu": 1.07, "O": 0.21}}, "ground_state": {"method": "r²SCAN", "program": "dft", "energy_above_hull_meV_per_atom": 36, "band_gap_eV": 0.0, "magnetic_order": "antiferromagnetic"}, "notes_on_the_results": {"notes": ["HSE06 can hold up moments and open a false gap in a compound of a 4d or 5d metal that is really a metal, as many ruthenates and molybdates are.", "The structure was relaxed as a metal's, since r²SCAN leaves it no gap.", "The remaining notes are on the crystal's structure and ground state.", "The ground state leaves out spin–orbit coupling, which is strong on Ru, and can change or remove the moments, and with them the order and any gap."]}, "run_times": {"this_property": ["HSE06 single point with band energies, 2 runs (12 atoms, 126 k-points, spin-polarised): 93 s (bands at 13 k-points) and 96 s (bands at 5 k-points) on 16 vCPUs (AMD EPYC).", "PBEsol+U single point, 6 runs (12 atoms, 24 k-points, spin-polarised): 9 to 11 s each on 4 vCPUs (AMD EPYC), summing to 57 s.", "PBEsol+U search for the lowest filling of the orbitals (12 atoms, 24 k-points, spin-polarised, light settings): 42 s on 4 vCPUs (AMD EPYC).", "HSE06 single point with band energies (12 atoms, 126 k-points, bands at 14 k-points, spin-polarised): 27 min on 16 vCPUs (AMD EPYC).", "Together these used 8.1 vCPU-hours."]}}